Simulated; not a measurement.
{"formula": "LiBe2AlSe4", "space_group": "I-42m", "property": "electric field gradients and quadrupole couplings", "method": {"name": "r²SCAN", "program": "dft", "known_error": "In our tests on 74 crystals, 83 quadrupole couplings of various elements lay typically 10% from the measured ones, and within 25% four times in five, though small ones can be far off."}, "notes": ["The gradients are for atoms at rest. Vzz is the tensor's principal value of largest size. A coupling is the size of eQVzz/h, for the isotope's tabulated quadrupole moment Q (Stone, IAEA, INDC(NDS)-0833, 2021).", "The remaining notes are on the crystal's structure and ground state.", "The gap in r²SCAN is typically 20 to 30% too narrow, by our tests."], "values": {"sites": {"Li": {"Vzz_1e21_V_per_m2": -0.025, "asymmetry": 0.0, "isotope": "7Li", "quadrupole_coupling_size_MHz": 0.024, "highest_NQR_line_MHz": 0.012}, "Be": {"Vzz_1e21_V_per_m2": 0.098, "asymmetry": 0.0, "isotope": "9Be", "quadrupole_coupling_size_MHz": 0.125, "highest_NQR_line_MHz": 0.063}, "Al": {"Vzz_1e21_V_per_m2": -1.04, "asymmetry": 0.0, "Vzz_axis": "along c", "isotope": "27Al", "quadrupole_coupling_size_MHz": 3.68, "highest_NQR_line_MHz": 1.1}, "Se": {"Vzz_1e21_V_per_m2": -16.6, "asymmetry": 0.3}}}, "structure": {"cell": {"a": 5.398, "c": 10.862}, "sites": [["Li", "2a", 0, 0, 0], ["Be", "4d", 0, 0.5, 0.25], ["Al", "2b", 0, 0, 0.5], ["Se", "8i", 0.246, 0.246, 0.3638]], "relaxed_in": "r²SCAN", "starting_structure": "a calculated one from the Alexandria database"}, "ground_state": {"method": "r²SCAN", "program": "dft", "energy_above_hull_meV_per_atom": 48, "magnetic_order": "none"}, "notes_on_the_results": {"notes": ["By Löwdin's projections, Al's p orbital along the axis of Vzz holds 0.56 electrons, and the two across it 0.53 each on average. These counts move charge from anions to cations, so they compare only between sites with like neighbours, and to about 0.03 electron. In our tests an imbalance of under 0.2 electron followed the gradient poorly."]}, "run_times": {"this_property": ["r²SCAN single point with electric field gradients (8 atoms, 245 k-points): 9 s on 4 vCPUs (Intel Xeon).", "r²SCAN single point (8 atoms, 245 k-points): 10 s on 4 vCPUs (Intel Xeon).", "Together these used 76 vCPU-seconds."]}}